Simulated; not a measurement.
{"material": "amorphous Zr₈₁Al₁₉ oxide", "family": "amorphous high-κ oxides", "design": {"base": "Zr", "second": "Al", "second_percent": 19, "third": null, "third_percent": 0, "fourth": null, "fourth_percent": 0, "nitrogen": 0}, "nominal_atomic_percent": {"Al": 6.54, "O": 65.58, "Zr": 27.88}, "method": "One cell of this glass, which learned potentials quenched from the melt and DFT then relaxed. One cell's values scatter about the glass's. Springs kept the hot anions from pairing. So fast a quench leaves more disorder than a real glass has, and the composition may really crystallise or unmix. VASP then calculated the cells in r²SCAN+rVV10 at one k-point, without spin. A cell counts as relaxed if no force is over 0.15 eV/Å. A learned potential proposes how the ions follow a strain or a field, and directions in which it slides are pinned. That can leave one cell's modulus a fifth too high. The moduli are Voigt's averages, an upper bound. Neighbours are counted within 1.32 times the cation's usual distance to its three nearest anions, and their means are over the cations. The mean bond length averages each kind of bond's median. The formation energy is from the elements' crystals and molecules, whose runs had their own cutoff and k-meshes, with no correction. The electrons' responses are plain r²SCAN's. The spectrum is of independent electrons on a finer mesh, with the empty bands raised by HSE06's shift. Tauc's line is fitted where α is 30,000 to 200,000 per cm, and no gap is given where it ends well below the cells' lowest transitions. The index is at 633 nm, from ε∞ in a finite field, with that spectrum's dispersion.", "check_against_measurements": {"summary": "Against measurements on dense films and bulk glasses of oxides and oxynitrides, this method's mean error, and its root-mean-square error in a change, were: density 1% low and 5% (45 cases); Young's modulus 18% low and 21% (29 cases); index 1% high and 3% (34 cases); dielectric constant κ 3% low and 37% (76 cases); Tauc gap 13% low and 23% (31 cases, and 1 with no value). Over amorphous materials of all sorts, they were 1% high and 2% for 50 bond lengths, and 1% high and 13% for 53 coordination numbers. No formation energy or thermal conductivity was compared.", "properties": {"density": {"bar": "met", "least_change_taken_as_resolved": "12%"}, "Young's modulus": {"bar": "missed, with an error in a change of 21% (23% among films), against a bar of 11% and 64% for predicting no change", "least_change_taken_as_resolved": "26%"}, "refractive index": {"bar": "missed, with an error in a change of 4.1% among films, against a bar of 3.5% and 19% for predicting no change", "least_change_taken_as_resolved": "7%"}, "dielectric constant κ": {"bar": "missed, with an error in a change of 37% (45% among films), against a bar of 15% and 90% for predicting no change", "least_change_taken_as_resolved": "57%"}, "Tauc gap": {"bar": "missed, with an error in a change of 23%, against a bar of 9% and 39% for predicting no change", "least_change_taken_as_resolved": "26%"}, "mean bond length": {"bar": "missed, with an error in a change of 2.7% among films, against a bar of 2% and 22% for predicting no change", "least_change_taken_as_resolved": "4%"}, "mean coordination number": {"bar": "missed, with an error in a change of 13% (15% among films), against a bar of 10% and 69% for predicting no change", "least_change_taken_as_resolved": "17%"}}}, "known_limit": "In the comparison with measurements, five of nine films with much La or Zr had a calculated κ of 1.6 to 1.8 times the measured one, though two of LaLuO₃ had a third too little. So a rise in κ that comes from adding either may not be real.", "atoms_in_the_cell": {"Al": 6, "O": 65, "Zr": 28}, "density_g_per_cm3": 5.055, "youngs_modulus_gpa": 118.778, "mean_coordination": 6.059, "mean_bond_length_angstrom": 2.086, "formation_energy_ev_per_atom": -3.565, "static_dielectric_constant": 21.334, "refractive_index": 2.103, "tauc_gap_ev": 5.298, "bulk_modulus_gpa": 117.038, "shear_modulus_gpa": 44.625, "electronic_dielectric_constant": 4.279, "hse06_gap_between_levels_at_gamma_ev": 5.122, "failures": [], "structure_from_the_learned_potential": {"cubic_cell_side_angstrom": 10.725, "positions_angstrom": {"Al": [[1.289, 5.616, 10.181], [8.441, 1.716, 6.777], [5.825, 8.266, 1.138], [10.445, 7.494, 1.421], [4.089, 2.161, 4.952], [7.901, 9.744, 1.957]], "O": [[1.088, 4.891, 3.848], [4.818, 3.639, 8.964], [0.049, 2.109, 4.408], [7.716, 10.641, 3.542], [8.203, 2.116, 5.106], [9.492, 7.263, 10.563], [8.687, 1.993, 9.574], [6.094, 6.084, 8.793], [7.716, 8.421, 8.469], [9.848, 2.701, 1.822], [7.28, 2.584, 2.573], [9.861, 2.774, 7.004], [6.159, 6.648, 0.554], [3.686, 5.734, 1.602], [2.522, 2.72, 4.328], [0.919, 6.228, 1.05], [6.184, 9.842, 6.017], [9.822, 6.626, 2.879], [9.882, 5.806, 5.895], [5.755, 1.494, 5.017], [6.632, 4.168, 10.597], [4.122, 8.568, 1.319], [3.98, 2.319, 6.731], [7.005, 7.223, 6.001], [3.598, 10.368, 7.429], [4.044, 3.111, 0.878], [6.532, 8.68, 2.717], [1.474, 7.695, 5.102], [4.129, 5.163, 6.698], [1.698, 2.726, 8.737], [1.715, 8.669, 7.699], [8.682, 0.589, 1.25], [10.574, 0.042, 3.037], [9.511, 8.949, 1.834], [0.327, 1.424, 10.303], [4.396, 7.779, 6.553], [6.875, 2.09, 7.594], [6.676, 4.478, 6.179], [1.813, 0.933, 1.678], [6.524, 1.447, 10.647], [8.536, 4.662, 8.827], [9.982, 8.138, 7.12], [4.906, 0.557, 2.48], [1.13, 9.213, 10.363], [4.766, 3.649, 4.067], [9.123, 4.318, 3.967], [4.19, 8.214, 9.438], [8.754, 4.844, 1.004], [8.554, 0.063, 7.322], [1.677, 3.666, 1.774], [1.16, 10.168, 5.049], [6.934, 9.46, 0.39], [0.686, 6.55, 8.835], [5.898, 10.274, 8.637], [1.376, 4.71, 6.742], [8.999, 8.359, 4.709], [6.683, 5.557, 3.87], [2.888, 5.075, 9.694], [3.499, 0.386, 4.823], [3.645, 6.155, 4.079], [4.0, 8.769, 4.071], [0.35, 4.132, 10.418], [3.281, 0.714, 10.162], [9.534, 10.026, 9.887], [1.216, 8.394, 2.346]], "Zr": [[2.897, 9.245, 5.837], [5.353, 0.734, 7.045], [10.32, 2.96, 8.964], [6.639, 4.113, 8.146], [3.039, 4.412, 3.139], [2.84, 9.6, 9.203], [10.717, 10.64, 0.874], [8.475, 6.304, 4.437], [7.665, 0.006, 9.579], [0.791, 6.719, 6.761], [10.368, 8.418, 9.074], [7.891, 5.975, 10.31], [5.648, 10.203, 3.957], [8.023, 2.814, 0.697], [4.734, 5.041, 10.681], [5.218, 6.138, 5.422], [5.65, 8.029, 8.134], [3.147, 3.856, 7.798], [4.765, 1.254, 0.701], [0.022, 3.939, 5.347], [8.136, 8.938, 6.502], [1.641, 0.993, 3.745], [3.111, 7.592, 2.624], [6.796, 3.469, 4.34], [0.057, 8.846, 3.945], [10.545, 4.611, 2.13], [1.955, 2.482, 0.148], [9.042, 1.5, 3.333]]}}, "structure_relaxed_by_dft": {"cubic_cell_side_angstrom": 10.726, "positions_angstrom": {"Al": [[1.178, 5.573, 10.13], [8.398, 1.794, 6.782], [5.716, 8.391, 1.088], [10.313, 7.436, 1.451], [4.152, 2.21, 4.931], [7.851, 9.781, 1.952]], "O": [[1.162, 4.796, 3.89], [4.811, 3.633, 9.061], [0.173, 2.119, 4.424], [7.699, 10.67, 3.536], [8.269, 2.105, 5.085], [9.277, 7.245, 10.667], [8.772, 2.001, 9.569], [5.967, 6.126, 8.906], [7.785, 8.379, 8.436], [9.9, 2.676, 1.82], [7.342, 2.584, 2.547], [9.89, 2.777, 7.0], [6.042, 6.761, 0.579], [3.588, 5.807, 1.575], [2.731, 2.576, 3.986], [0.745, 6.165, 0.997], [6.173, 9.857, 5.999], [9.856, 6.634, 2.998], [9.944, 5.82, 5.953], [5.812, 1.578, 4.979], [6.515, 4.236, 0.228], [4.0, 8.653, 1.284], [3.947, 2.372, 6.698], [6.997, 7.238, 6.015], [3.565, 10.37, 7.509], [3.976, 3.122, 0.957], [6.448, 8.748, 2.676], [1.48, 7.648, 5.041], [4.652, 5.017, 6.844], [1.917, 2.598, 8.774], [1.918, 8.476, 7.617], [8.715, 0.588, 1.271], [10.565, 10.703, 3.104], [9.437, 8.93, 1.855], [0.443, 1.225, 10.243], [4.415, 7.697, 6.509], [6.82, 2.16, 7.564], [7.105, 4.558, 6.019], [1.737, 0.875, 1.706], [6.576, 1.547, 10.607], [8.209, 4.732, 8.838], [10.033, 8.265, 7.093], [4.884, 0.619, 2.484], [0.997, 9.098, 10.276], [4.806, 3.832, 4.253], [9.183, 4.304, 3.981], [4.228, 8.254, 9.428], [8.816, 4.828, 1.006], [8.542, 0.13, 7.321], [1.637, 3.728, 1.699], [1.213, 10.105, 5.078], [6.839, 9.599, 0.383], [0.487, 6.553, 8.853], [5.946, 10.286, 8.563], [1.525, 4.76, 6.747], [8.949, 8.369, 4.708], [6.713, 5.613, 3.78], [2.823, 5.175, 9.626], [3.648, 0.366, 4.968], [3.626, 6.159, 4.067], [3.982, 8.785, 4.037], [0.344, 4.011, 10.247], [3.343, 0.625, 10.27], [9.445, 10.025, 9.93], [1.144, 8.404, 2.274]], "Zr": [[2.944, 9.205, 5.87], [5.291, 0.74, 7.018], [10.535, 2.675, 8.911], [6.471, 4.256, 7.92], [3.065, 4.411, 3.07], [2.791, 9.546, 9.254], [10.707, 10.516, 0.897], [8.452, 6.276, 4.565], [7.65, 0.113, 9.549], [0.846, 6.789, 6.815], [10.045, 8.32, 9.116], [7.726, 5.922, 10.391], [5.629, 10.236, 3.952], [8.081, 2.861, 0.667], [4.696, 5.124, 10.681], [5.255, 6.094, 5.295], [5.65, 8.018, 8.086], [3.183, 3.901, 7.85], [4.83, 1.317, 0.698], [0.027, 3.966, 5.395], [8.138, 9.002, 6.472], [1.663, 0.903, 3.772], [3.056, 7.631, 2.616], [6.848, 3.445, 4.29], [0.048, 8.76, 3.968], [10.527, 4.599, 2.195], [1.974, 2.39, 0.239], [9.101, 1.477, 3.326]]}}, "run_times": ["melt and quench on the learned potential PET-MAD-S 1.6 (with VASP's single points, to correct its pressure), 6 runs (96 to 104 atoms): 5,960 to 15,586 s each on 4 vCPUs (AMD EPYC).", "r²SCAN+rVV10 relaxation in VASP, 6 runs (96 to 104 atoms): 327 to 716 s each on 16 vCPUs (AMD EPYC).", "r²SCAN response to a field in VASP, 4 runs (96 to 104 atoms): 927 to 2,766 s each on 16 vCPUs (AMD EPYC, Intel Xeon).", "r²SCAN+rVV10 force constants in VASP, 4 runs (96 to 104 atoms): 488 to 833 s each on 16 vCPUs (AMD EPYC, Intel Xeon).", "r²SCAN+rVV10 elastic constants in VASP, 6 runs (96 to 104 atoms): 596 to 1,168 s each on 16 vCPUs (AMD EPYC, Intel Xeon).", "HSE06 levels in VASP, 4 runs (96 to 104 atoms): 236 to 284 s each on 16 vCPUs (AMD EPYC).", "r²SCAN optical spectrum in VASP, 4 runs (96 to 104 atoms): 578 to 1,097 s each on 16 vCPUs (AMD EPYC, Intel Xeon)."]}